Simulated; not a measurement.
{"formula": "K3MnCrO8", "space_group": "R3m", "property": "point defect", "of": {"defect": "Mo on Mn's site"}, "method": {"name": "r²SCAN supercell at one k-point, searched from several starting structures in PBEsol, corrected for its size, and set against HSE06's band edges", "program": "VASP 6.6.1, with our DFT code for the band edges and the permittivity, and pydefect 0.10.1 for the correction", "known_error": "Twenty-four acceptors' levels were 0.26 eV from measured ones on average, and mostly too deep; formation energies were 0.5 eV off for Schottky and Frenkel pairs, nearly all in halides, and a like calculation of neutral oxygen vacancies was 0.8 eV off."}, "notes": ["Charges from +3 to −1 were calculated, in a supercell of 52 atoms whose images lie 9.7 Å apart. There, at one mean-value k-point, away from Γ, VASP relaxed 18 defect structures with PBEsol, and then, with r²SCAN, the best at each charge that the defect held. A relaxation stops, often at its first step in the second functional, once it is predicted to gain under 4 meV more in the first or 8 meV in the second, and that gain is counted. One that runs out of steps may have up to 50 meV left. The size correction (after Kumagai and Oba) uses a static permittivity of 5.7 to 8.5 by axis.", "This Mo has no valence electron left to give once the defect's charge is −1, so at +1 the further holes are on the host's atoms. Only the nearest neighbours are listed, so longer bonds may be left out."], "caution": "Some of these results are doubtful; see the notes after them.", "values": {"stable_charges": null, "transition_levels": null, "formation_energy_with_fermi_level_at_valence_band_top_eV": null, "formation_energy_with_fermi_level_in_mid_gap_eV": null}, "structure": {"cell": {"a": 5.755, "c": 21.16}, "sites": [["K", "3a", 0, 0, 0], ["K", "3a", 0, 0, 0.1935], ["K", "3a", 0, 0, 0.4054], ["Mn", "3a", 0, 0, 0.6066], ["Cr", "3a", 0, 0, 0.7921], ["O", "3a", 0, 0, 0.5316], ["O", "3a", 0, 0, 0.8696], ["O", "9b", 0.1547, 0.8453, 0.7653], ["O", "9b", 0.1821, 0.8179, 0.2984]], "relaxed_in": "r²SCAN", "starting_structure": "a calculated one from the Materials Project"}, "ground_state": {"method": "r²SCAN", "program": "our DFT code", "energy_above_hull_meV_per_atom": 8, "magnetic_order": "none"}, "notes_on_the_results": {"notes": ["The band edges are HSE06's, by our DFT code, 2.1 eV apart. Aligned by the mean electrostatic potential, HSE06's valence-band top lies 0.64 eV below r²SCAN's, and its conduction-band bottom 0.37 eV above r²SCAN's, whose gap is 1.04 eV with the supercell's settings. Unless it is said below, a deep level stays put while those edges move, so its depth changes by that edge's shift.", "The defect's levels aren't settled, since the perfect crystal itself may gain by the distortion that the defect sets off.", "What follows is what came out all the same, and none of it is settled. As the Fermi level rises through the gap, the defect's charge goes from +2 to +1, then 0, then −1. (+2/+1) lies 0.57 eV above the valence-band top and 1.48 eV below the conduction-band bottom. (+1/0) lies 0.98 eV above the valence-band top and 1.07 eV below the conduction-band bottom: its electron traps itself on a single Mn (one with 4 O neighbours). That comes from the closed shell's own orbital, counted from the band edge, which avoids the self-interaction that spreads such a carrier. This level moves with that edge, so HSE06's shift is no part of its depth. (0/−1) lies 1.14 eV above the valence-band top and 0.91 eV below the conduction-band bottom.", "At a charge of −1, it has 4 O at 1.77 Å, where Mn had 4 O at 1.60 Å. At a charge of +1, it has 4 O at 1.74 to 2.06 Å, where Mn had 4 O at 1.60 Å (of which 1 O is now 2.14 Å away), and lies 0.3 Å off the site, and 2 O atoms have moved 2.2 to 2.4 Å towards the defect's site, and two O have formed a bond of 1.48 Å. At a charge of +2, with one unpaired electron and 89% of the atoms' spin on two O, it has 4 O at 1.73 to 1.94 Å, where Mn had 4 O at 1.60 Å (of which 1 O is now 2.47 Å away), and lies 0.3 Å off the site, and 2 O atoms have moved 2.4 to 2.5 Å towards the defect's site, and two O have formed a bond of 1.34 Å. At a charge of 0 the defect has the trapped electron. 59% of its orbital is on one Mn, with 38% in all on four O nearby. The Mn's 4 bonds to O, of 1.60 Å, lengthen by 0.03 Å. Farther out, three K at 3.54 to 3.73 Å move most, by 0.11 to 0.14 Å inwards.", "Formation energy, not settled: 0.80 eV with the Fermi level in mid-gap (−0.75 eV at the valence-band top and −0.11 eV at the conduction-band bottom), with chemical potentials, counted from the elements at 0 K, of −9.08 eV for Mo and −6.05 eV for Mn, in equilibrium with solid KMn₈O₁₆ from the Materials Project, solid K₃Mn₂O₈ from the Materials Project and solid K₂MoO₄ from the Materials Project. By these energies the crystal can't form from O₂ at 1000 K and 1 bar (−1.10 eV for O), so, of the growths that its competing phases allow, the one that needs the least of that gas is taken, whether or not it is the best. Where the energy is below zero, the defect would form until it had moved the Fermi level. These energies put the crystal 6 meV per atom above its competing phases of other formulas, which is within the functional's error, so it is taken as level with them, which narrows the chemical potentials' range or fixes them.", "At a charge of +3 at least one starting structure didn't settle, or rearranged the whole cell, and is left out. Where Mo has a partly filled d or f shell, its levels are less sure, since r²SCAN misplaces such a shell.", "These further numbers aren't settled. The distortion that traps the electron costs 0.59 eV, so that its light would peak at 0.39 eV.", "The remaining notes are on the crystal's structure and ground state.", "At its size, the gap in r²SCAN is typically 20 to 40% too narrow, by our tests, and can be under half the real one."]}, "run_times": {"this_property": ["Our DFT code, r²SCAN single point (13 atoms, 4×4×4 k-mesh): 12 s on 4 vCPUs (Intel Xeon).", "Our DFT code, HSE06 single point with band energies (13 atoms, 108 k-points, bands at 2 k-points): 93 s on 16 vCPUs (Intel Xeon).", "Our DFT code, r²SCAN single point with band energies (13 atoms, 108 k-points, bands at 4 k-points): 18 s on 4 vCPUs (Intel Xeon).", "Our DFT code, r²SCAN DFPT Γ-point phonons, permittivity and Born charges with their ground state (13 atoms, 128 k-points, further k-points of its own for the field's response): 52 s on 16 vCPUs (AMD EPYC).", "pydefect, finite-size charge corrections, 27 runs: 2 to 3 s each on 4 vCPUs, summing to 55 s.", "Its runs, timed or not, include those on the perfect crystal, and any on an element, but not those behind its hull of competing phases."]}}